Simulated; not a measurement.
{"formula": "ZrRu", "space_group": "Pm-3m", "property": "relaxed structure and ground state", "method": {"name": "PBEsol", "program": "dft", "in_general": "The crystal is relaxed with density functional theory in a plane-wave PAW code, using PBEsol, a GGA functional, with spin. DFT starts from a learned potential's guess (PET-MAD or PET-OMat) where that lies near the starting structure, and from the starting structure too where the guess goes far. A few collinear magnetic orders are tried wherever a moment survives, and the relaxation keeps the starting symmetry unless such an order lowers it. All this is at 0 K, for perfectly ordered crystals, without zero-point energy, spin–orbit coupling, a Hubbard U or long-range dispersion forces."}, "values": {"volume_Å3_per_atom": 16.87, "density_g_per_cm3": 9.46, "formation_energy_eV_per_atom": -0.637, "band_gap_eV": 0.0, "magnetic_order": "none"}, "structure": {"cell": {"a": 3.231}, "sites": [["Zr", "1a", 0, 0, 0], ["Ru", "1b", 0.5, 0.5, 0.5]], "relaxed_in": "PBEsol", "starting_structure": "a measured one from the Crystallography Open Database", "before_relaxation": {"space_group": "Pm-3m", "cell": {"a": 3.25}, "sites": [["Zr", "1a", 0, 0, 0], ["Ru", "1b", 0.5, 0.5, 0.5]]}}, "measured": ["Measured at an unlisted temperature: a = 3.250 Å (Zeitschrift für Metallkunde 54, 455, 1963; COD 1539013). The relaxed volume is 1.7% smaller."], "notes_on_the_results": {"notes": ["Relaxed ZrRu: space group Pm-3m, 2 atoms in the primitive cell, 16.87 Å³ per atom, 9.46 g/cm³", "Neighbours: Zr has 8 Ru at 2.80 Å and 6 Zr at 3.23 Å. Ru has 8 Zr at 2.80 Å and 6 Ru at 3.23 Å.", "Formation energy: −0.637 eV per atom, from hcp Zr (space group P6_3/mmc) and hcp Ru (space group P6_3/mmc).", "Magnetism: no moments. No lower state came from starting with parallel spins.", "Band gap (PBEsol): none, so it is a metal. Its electrons could fill whole bands, but these overlap the next by at least 1.58 eV. The density of states at the Fermi level, averaged over about 0.1 eV, is 0.27 per eV per atom."]}, "run_times": {"this_calculation": ["PBEsol single point, 4 runs (2 atoms): from 1 s (256 k-points, spin-polarised) to 2 s (1,458 k-points, spin-polarised, light settings) on 4 vCPUs, summing to 6 s.", "PBEsol relaxation, 2 runs (2 atoms): 5 s (2,916 k-points, 6 steps) and 11 s (6,912 k-points, 4 steps) on 4 vCPUs.", "PBEsol single point with band energies (2 atoms, 1,372 k-points, bands at 231 k-points): 2 s on 4 vCPUs (Intel Xeon).", "Together these used 96 vCPU-seconds."]}}